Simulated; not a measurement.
{"formula": "C8H11Cl2N3O4", "space_group": "P-1", "property": "effective masses", "method": {"name": "r²SCAN+rVV10 without spin–orbit coupling or phonons, as the bare bands' conductivity masses, averaged over each edge's carriers at 300 K", "program": "The DFT code and BoltzTraP2 26.3.1"}, "notes": ["A carrier's mass is the harmonic mean over directions.", "The distance to the next band is the least at one k-point, among the states within 0.1 eV of the edge.", "Values are capped at 50 mₑ. A heavier mass is only rough, and the interpolation's noise can make it far too light.", "Coordinates of k are in the reciprocal axes of the conventional cell.", "The remaining notes are on the crystal's structure and ground state.", "In a crystal of molecules, the gap in r²SCAN+rVV10 was typically 35 to 45% narrower than by G₀W₀ in our tests."], "caution": "Some of these results are doubtful; see the notes after them.", "structure": {"cell": {"a": 6.636, "b": 8.526, "c": 10.945, "alpha": 67.42, "beta": 87.95, "gamma": 87.43}, "sites": [["C", "2i", 0.0148, -0.0063, 0.1818], ["C", "2i", 0.1229, 0.7444, 0.9636], ["C", "2i", 0.1225, 0.7253, 0.334], ["C", "2i", 0.1931, 0.1738, 0.9954], ["C", "2i", 0.1898, 0.0203, 0.1071], ["C", "2i", 0.2848, 0.1922, 0.4092], ["C", "2i", 0.3657, 0.3576, 0.8056], ["C", "2i", 0.4172, 0.1964, 0.2892], ["H", "2i", 0.0598, 0.6318, 0.424], ["H", "2i", 0.145, 0.6711, 0.2588], ["H", "2i", 0.2691, 0.9075, 0.7906], ["H", "2i", 0.2629, 0.7708, 0.3556], ["H", "2i", 0.2598, 0.3548, 0.7328], ["H", "2i", 0.2679, 0.5229, 0.0732], ["H", "2i", 0.3303, 0.4659, 0.8327], ["H", "2i", 0.3189, 0.9334, 0.1304], ["H", "2i", 0.2938, 0.0698, 0.4915], ["H", "2i", 0.4068, 0.6596, 0.9353], ["H", "2i", 0.5192, 0.3629, 0.7673], ["O", "2i", 0.0272, 0.1386, 0.7091], ["O", "2i", 0.3598, 0.2012, 0.9208], ["O", "2i", 0.3866, 0.3138, 0.1798], ["O", "2i", 0.4505, 0.921, 0.6836], ["N", "2i", 0.0433, 0.2886, 0.9596], ["N", "2i", 0.1405, 0.8901, 0.8543], ["N", "2i", 0.2784, 0.6351, 0.9941], ["Cl", "2i", 0.0272, 0.2447, 0.3671], ["Cl", "2i", 0.3866, 0.341, 0.4691]], "relaxed_in": "r²SCAN+rVV10", "starting_structure": "a measured one from the Crystallography Open Database"}, "values": {"electron_mass_mₑ": 2.7, "electron_masses_by_direction_mₑ": {"at 17° from c": 1.5, "at 17° from the normal to the bc plane": 2.3, "at 5° from the normal to the ac plane": 36}, "electron_density_of_states_mass_mₑ": 3.7, "effective_density_of_conduction_states_at_300_K_per_cm3": 1.8e+20, "conduction_bottom_at": "zone-boundary point k = (0.5, 0.5, 0.5)", "distance_to_the_next_conduction_band_eV": 0.16, "hole_mass_mₑ": 10, "hole_masses_by_direction_mₑ": {"along b": 3.6, "at 2° from the normal to the bc plane": 49, "normal to the ab plane": "over 50"}, "hole_density_of_states_mass_mₑ": 9.9, "effective_density_of_valence_states_at_300_K_per_cm3": 7.8e+20, "valence_top_at": "zone-boundary point k = (0.5, 0, 0.5)", "distance_to_the_next_valence_band_eV": 0.07}, "ground_state": {"method": "r²SCAN+rVV10", "program": "dft", "energy_above_hull_meV_per_atom": 266, "magnetic_order": "none"}, "notes_on_the_results": {"notes": ["Holes, whose edge lies at the zone-boundary point k = (0.5, 0, 0.5): 3.60 mₑ along b, 48.7 at 2° from the normal to the bc plane and 790 normal to the ab plane, with a harmonic mean of 10.0. Their density-of-states mass, with all bands and valleys, is 9.87 mₑ. At the edge's own wavevector, the next band lies 0.22 eV lower. Among the states within 0.1 eV of the edge, that vertical distance falls to about 0.07 eV.", "The remaining notes are on the crystal's structure and ground state.", "Its volume ends 7% smaller than in the measured structure from which it began. The calculation leaves out thermal and zero-point expansion."], "on_the_method": {"known_error": "We have no test on crystals of molecules or on bands as narrow as its holes', whose masses depend strongly on the functional, and whose real carriers often hop as small polarons."}}, "run_times": {"this_property": ["r²SCAN+rVV10 single point with band energies, 5 runs (56 atoms, 24 k-points): from 20 s (bands at 109 k-points) to 49 s (bands at 298 k-points) on 16 vCPUs, summing to 2.9 min.", "BoltzTraP2, band interpolation and Boltzmann transport (56 atoms, 5 bands, 429 irreducible k-points): 7 s on 4 vCPUs (AMD EPYC).", "Together these used 47 vCPU-minutes."]}}